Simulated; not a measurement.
{"formula": "ZnC2O4N4H6", "space_group": "Pc", "property": "refractive index and optical absorption", "method": {"name": "r²SCAN+rVV10 by independent particles, moved to HSE06's gap, without excitons, local fields, phonons or spin–orbit coupling", "program": "dft", "known_error": "In our tests on 54 crystals with direct gaps over 1.2 eV, it missed the refractive index measured below the gap by 3% on average, while Abbe numbers were about a quarter too high, and absorption near the edge was often only half the measured."}, "notes": ["Local fields would lower the index and the absorption most for light polarised perpendicular to its chains.", "The onsets share the error of HSE06's gap. In our tests on 19 crystals other than halides to which it gave over 6 eV, HSE06 missed the measured gap, mostly an edge of absorption, by 0.65 eV on average, and was usually too narrow.", "Coordinates of k are in the reciprocal axes of the conventional cell.", "The remaining notes are on the crystal's structure and ground state.", "The gap in r²SCAN+rVV10 is typically 20 to 30% too narrow, by our tests."], "values": {"refractive_index_at_long_wavelengths": 1.67, "electronic_permittivity": 2.77, "refractive_index_at_589_nm": 1.68, "refractive_index_at_589_nm_by_polarisation": {"at 22° from a": 1.6, "along b": 1.68, "at 40° from c": 1.76}, "birefringence_at_long_wavelengths": 0.151, "birefringence_at_589_nm": 0.157, "abbe_number": 64, "onset_of_direct_absorption_at_1_per_μm_eV": 7.2, "onset_above_band_gap_eV": 0.28, "onset_of_direct_absorption_at_10_per_μm_eV": 7.72, "direct_absorption_at_589_nm_per_μm": 0, "efficiency_of_an_ideal_solar_cell_0.5_μm_thick_by_direct_absorption_percent": 0.0}, "structure": {"cell": {"a": 6.518, "b": 5.007, "c": 8.949, "beta": 108.02}, "sites": [["Zn", "2a", -0.0094, 0.2176, 0.005], ["C", "2a", 0.1756, 0.1063, 0.325], ["C", "2a", 0.6937, 0.39, 0.7241], ["O", "2a", 0.0279, 0.0092, 0.2106], ["O", "2a", 0.236, 0.0008, 0.4616], ["O", "2a", 0.603, 0.4956, 0.0956], ["O", "2a", 0.8584, 0.4817, 0.8302], ["N", "2a", 0.1935, 0.4741, 0.1624], ["N", "2a", 0.2816, 0.3298, 0.3028], ["N", "2a", 0.6017, 0.1583, 0.7565], ["N", "2a", 0.713, 0.01, 0.8905], ["H", "2a", 0.1211, 0.3549, 0.6843], ["H", "2a", 0.3175, 0.4777, 0.6198], ["H", "2a", 0.3854, 0.4229, 0.398], ["H", "2a", 0.4932, 0.0611, 0.6664], ["H", "2a", 0.6165, 0.0125, 0.4599], ["H", "2a", 0.7542, 0.1749, 0.3588]], "relaxed_in": "r²SCAN+rVV10", "starting_structure": "a measured one from the Crystallography Open Database"}, "ground_state": {"method": "r²SCAN+rVV10", "program": "dft", "energy_above_hull_meV_per_atom": 122, "magnetic_order": "none"}, "notes_on_the_results": {"notes": ["Every transition is moved up by 1.42 eV, which makes the least direct gap 7.04 eV, as in HSE06. The band gap in HSE06 is 6.91 eV, and without phonons nothing is absorbed between the two.", "The transition across r²SCAN+rVV10's least direct gap, at a point near k = (0, 0, 0.42), is weak: its Kane energy 2|p|²/m is 0.14 eV, as a mean over polarisations. That is summed over the 2 transitions within about 0.03 eV of the lowest. The first transition at that point whose mean Kane energy is 1 eV or more lies 0.78 eV higher.", "Some polarisation reaches 1 per μm at 7.09 eV, and at 7.34 eV all of them do, a spread of 0.25 eV. The first polarisation lies at 31° from c and the last perpendicular to the bc plane, 58° apart.", "Up to 14 eV, the mean ε₂, smoothed, has peaks of 3.7 at 8.7 eV and 2.4 at 12.8 eV.", "The remaining notes are on the crystal's structure and ground state.", "Its volume ends 6% smaller than in the measured structure from which it began. The calculation leaves out thermal and zero-point expansion."]}, "run_times": {"this_property": ["HSE06 single point with band energies (34 atoms, 24 k-points, bands at 7 k-points): 44 s on 16 vCPUs (AMD EPYC).", "r²SCAN+rVV10 single point with independent-particle optics, 2 runs (34 atoms, 72 k-points): 31 s (1 k-point for the optics, 56 empty bands) and 4.3 min (78 empty bands) on 16 vCPUs (AMD EPYC).", "Together these used 90 vCPU-minutes."]}}